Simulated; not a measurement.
{"formula": "Y2ZrCo", "space_group": "Pnma", "property": "magnetic ground state among collinear orders", "method": {"name": "r²SCAN", "program": "dft", "known_error": "On metals with no moment on V to Ni or in an f shell in our tests, it told rightly whether a magnet has a net moment or is an antiferromagnet in 4 of 7, gave moments to 7 of 18 that have no magnetic order, and made weak magnets' moments several times too large. Its competing phases and elements may have used any of our builds. Put on one zero, their energies agreed within 0.13 meV per atom in nine of ten, but about one magnetic run in fifty ended in another state."}, "notes": ["The moments are spins alone, and a site's is that within a sphere whose radius is about 0.4 of its atom's shortest bond.", "The polarisation is averaged over about 0.1 eV.", "r²SCAN puts the magnetic metals Cr, Fe and Co too low in energy beside many of their compounds, so one that has been made can seem unstable, most of all where that element is among its competing phases."], "caution": "Some of these results are doubtful; see the notes after them.", "values": {"magnetic_order": "ferromagnetic", "kind_of_order_is_decided_in_this_method": false, "net_moment_μB_per_formula_unit": 0.33, "magnetisation_T": 0.04, "site_moments_μB": {"Zr": 0.07}, "spin_polarisation_at_fermi_level_percent": 15, "list_of_orders": [{"order": "parallel spins", "energy_meV_per_magnetic_atom": 0}, {"order": "no moments", "energy_meV_per_magnetic_atom": 3.5}]}, "structure": {"cell": {"a": 6.628, "b": 9.37, "c": 6.179}, "sites": [["Y", "8d", 0.1786, 0.0672, 0.181], ["Zr", "4c", 0.0517, 0.25, 0.6488], ["Co", "4c", 0.3845, 0.25, 0.4882]], "relaxed_in": "r²SCAN", "starting_structure": "a calculated one from the Alexandria database"}, "ground_state": {"method": "r²SCAN", "program": "dft", "energy_above_hull_meV_per_atom": 138}, "notes_on_the_results": {"notes": ["By their coarse meshes of k-points, the list's energies can be several meV off.", "The magnetic order is undecided, since the lowest states are too close to rank with confidence. One of them has no moments, and the values are for another. DFT often gives a metal weak moments that the real one lacks, so this one's may not be real.", "This is the lowest state found from ten collinear starts. The list's distances and energies, per Zr, are from rougher runs with fewer k-points, on the structure relaxed from parallel spins. With the full k-points, and relaxed only where that promised a gain, the best other state lies 2.3 meV per Zr higher. Most of the moment lies outside the spheres of the atoms that count as magnetic, so these energies aren't couplings between those atoms' spins."]}}